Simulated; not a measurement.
{"formula": "PtAlSi", "space_group": "F-43m", "property": "surface energy and work function", "of": {"face": "(1 0 0)", "terminations": ["AlSi, with Pt at 1.45 Å beneath it as cut", "Pt, with AlSi at 1.45 Å beneath it as cut"]}, "method": {"name": "r²SCAN on a slab", "program": "dft", "known_error": "In our r²SCAN tests, work functions were 0.2 eV too low on average and up to 0.7 (37 faces of 16 crystals), and five elements' mean surface energies within 21% of measurement; compounds' are untested."}, "notes": ["The surface stress is rough: in our test on one face of a metal, it went from 0.8 to 1.9 N/m with the mesh and the thickness.", "The slab's two sides differ, so its energy and stress are their means, and any pair of numbers is in the order of the terminations.", "The slab is bare and stoichiometric. A learned potential (PET-OMat) chose its cut and starting positions, from which r²SCAN relaxed it, with its middle held. A reconstruction may have been missed, and no other thickness was tried.", "The values leave out spin–orbit coupling."], "caution": "Some of these results are doubtful; see the notes after them.", "values": {"mean_surface_energy_J_per_m2": 1.98, "work_function_eV": [4.47, 4.5], "mean_tensile_surface_stress_averaged_over_directions_N_per_m": 0.9, "outer_atoms_move_out_from_slab_middle_A": [{"Al": -0.06, "Si": -0.01}, {"Pt": -0.18}]}, "structure": {"cell": {"a": 5.799}, "sites": [["Pt", "4a", 0, 0, 0], ["Al", "4c", 0.25, 0.25, 0.25], ["Si", "4d", 0.75, 0.75, 0.75]], "relaxed_in": "r²SCAN", "starting_structure": "a calculated one from the Alexandria database", "slab": {"atoms": 15, "thickness_A": 14.5, "surface_cell": {"a": 4.1, "b": 4.1, "gamma": 90.0}}}, "ground_state": {"method": "r²SCAN", "program": "dft", "energy_above_hull_meV_per_atom": 0, "magnetic_order": "none"}, "notes_on_the_results": {"notes": ["The final run, on a finer mesh than the relaxation's, leaves forces of up to 0.09 eV/Å, so the moves are rough.", "The cut breaks 11.9 Pt–Al (2.51 Å) and 11.9 Pt–Si (2.51 Å) bonds per nm², besides 11.9 Al–Si (2.90 Å) contacts, for the two new faces together.", "Another cut of this face gives 1.89 J/m²."]}, "run_times": {"this_property": ["The learned potential PET-OMat, first guess at the structure, which DFT may not use (3 atoms): 13 s on 4 vCPUs (AMD EPYC).", "The learned potential PET-OMat, screening and relaxations of candidate slabs, 3 runs (at most 112 atoms): from 31 s (1 face) to 94 s (7 faces) on 16 vCPUs (AMD EPYC), summing to 2.6 min.", "r²SCAN relaxation in a fixed cell (15 atoms, 81 k-points, cell with vacuum, 5 steps): 31 s on 4 vCPUs (Intel Xeon).", "r²SCAN relaxation in a fixed cell (24 atoms, 63 k-points, cell with vacuum, 4 steps): 4 s on one H100 GPU.", "r²SCAN relaxation in a fixed cell, 3 runs (cell with vacuum): from 17 s (15 atoms, 81 k-points, 5 steps) to 52 s (48 atoms, 36 k-points, 6 steps) on 16 vCPUs, summing to 1.9 min.", "r²SCAN single point, 6 runs: from 33 s (3 atoms, 4,508 k-points) to 2.8 min (24 atoms, 140 k-points, cell with vacuum) on 4 vCPUs, summing to 6.7 min.", "r²SCAN single point, 4 runs: from 22 s (15 atoms, 196 k-points, cell with vacuum) to 55 s (30 atoms, 100 k-points, cell with vacuum) on 16 vCPUs, summing to 2.7 min.", "Together these used 2.4 vCPU-hours and 4 s of an H100.", "These runs were for 5 cuts of its faces together."]}}